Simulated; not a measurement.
{"formula": "ZrGeTe4", "space_group": "Cmc2_1", "property": "an insulator's quasiparticle gap, as photoemission measures it", "method": {"name": "a repeat of G₀W₀, starting from the crystal as relaxed in r²SCAN+rVV10", "program": "VASP 6.6.1", "settings": {"start": "r²SCAN"}, "as_run": ["G₀W₀ was repeated only on a coarser k-mesh and with the smaller bases, with no estimate of the repeat's own error. The corrections for finer meshes and for the largest basis are our DFT code's in both results, and are unchecked."], "by_quantity": ["band gap, least direct gap: G₀W₀ from r²SCAN"], "the_first_calculation_in_general": "One step of many-body perturbation theory corrects a starting functional's band edges for screened exchange and correlation. Excitons, phonons and spin–orbit coupling, which usually lower absorption edges, are left out. Started from r²SCAN it averaged 0.1 eV above 24 simple solids' measured gaps, and started from HSE06 0.3, scattering by 0.2. From r²SCAN, shallow filled d levels left gaps too narrow, by 1.4 eV in CuCl and 0.5 in ZnO, probably partly because our basis is incomplete. Our DFT code calculates the quasiparticle levels. Our own scripts extrapolate them in plane waves and k-points, interpolate the corrections onto the crystal's denser bands, and for heavy atoms may estimate spin–orbit coupling from its effect in r²SCAN."}, "caution": "Some of these results are doubtful; see the notes after them.", "values": {"band_gap_by_G₀W₀_from_r²SCAN_in_eV": 0.81, "least_direct_gap_by_G₀W₀_from_r²SCAN_in_eV": 0.92, "excess_of_the_least_direct_gap_over_the_band_gap_by_G₀W₀_from_r²SCAN_in_eV": 0.11}, "structure": {"cell": {"a": 4.007, "b": 16.194, "c": 11.078}, "sites": [["Zr", "4a", 0, 0.1529, 0], ["Ge", "4a", 0, 0.2716, 0.1911], ["Te", "4a", 0, 0.1208, 0.7264], ["Te", "4a", 0, 0.2217, 0.4233], ["Te", "4a", 0, 0.3994, 0.6859], ["Te", "4a", 0, 0.4815, 0.4698]], "relaxed_in": "r²SCAN+rVV10", "starting_structure": "a measured one from the Crystallography Open Database"}, "notes_on_the_results": {"notes": ["VASP repeated G₀W₀ from r²SCAN on the ground state's structure, with its own PAW files, on 3 k-points. A band edge lies off that mesh, so the two codes are taken to differ there as they do on it. VASP also repeated the runs that extrapolate the basis, up to a cutoff of 165 eV in the screening, on a coarse mesh. The corrections for finer meshes and higher cutoffs are our DFT code's.", "Band gap by G₀W₀: 0.81 eV with VASP's runs in place of those of our DFT code, against 0.78 from our DFT code alone. The least direct gap is 0.92 eV, against 0.89.", "G₀W₀ was repeated only on a coarser k-mesh and with the smaller bases, with no estimate of the repeat's own error. The corrections for finer meshes and for the largest basis are our DFT code's in both results, and are unchecked."]}, "run_times": {"this_calculation": ["VASP, G₀W₀@r²SCAN quasiparticle energies with their ground state, 2 runs (12 atoms, 3 k-points): 8.5 min (1,008 bands, 105 eV screening cutoff) and 14 min (944 bands, 100 eV screening cutoff) on 16 vCPUs.", "VASP, G₀W₀@r²SCAN quasiparticle energies with their ground state (12 atoms, 3 k-points, 1,860 bands, 165 eV screening cutoff): 25 min on 60 vCPUs (Intel Xeon).", "Together these used 31 vCPU-hours."]}}